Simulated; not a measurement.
{"series": "Capture at the levels of Pd_Ga in zinc-blende GaP", "what_changes": "the charge", "about": "These values are gathered from the members' own records, and the series may have further members that aren't given here. A pair of members is compared in the methods that have both. The methods disagree on it if two put it in opposite orders, each by more than any stated margin, and it's otherwise too close to tell if one is within that margin. Signs are counted likewise. A percentage is null where the mean size is within the margin. Agreement between methods doesn't show that they're right.", "quantities": [{"quantity": "the level above the valence band, in eV", "methods_and_checks": ["DFT, in supercells of 120 to 224 sites, with the screened hybrid HSE06, r²SCAN with 1/ε∞ of exact exchange (DD-r²SCAN), the middle-range hybrid HISS and plain r²SCAN. Each has its own band edges and its own curves, along the line between the two charges' minima. A small v is a vacancy. HSE06's levels passed their lab check, missing 55 measured ones, mostly in Si, Ge and GaN, by 0.13 eV on average (10% of the gap), while HISS's and r²SCAN's failed it. HSE06's differences within a host missed by 0.14 eV, nearly their own mean size, its only three in oxides were about 0.4 eV too shallow, and no gate oxide or silicon nitride was checked."], "members": [{"member": "(+1/0)", "note": "Its own record has further notes.", "HSE06": 0.15, "DD-r²SCAN": 0.2, "HISS": 0.14, "r²SCAN": 0.1}, {"member": "(0/-1)", "note": "Its own record has further notes.", "HSE06": 0.78, "DD-r²SCAN": 0.84, "HISS": 0.91, "r²SCAN": 0.62}, {"member": "(-1/-2)", "note": "Its own record has further notes.", "HSE06": 1.42, "DD-r²SCAN": 1.47, "HISS": 1.62, "r²SCAN": 1.2}, {"member": "(-2/-3)", "HSE06": 2.01, "DD-r²SCAN": 2.03, "HISS": 2.35, "r²SCAN": 1.69}], "agreement": {"margin": 0.03, "all methods": {"on_each_member's_sign": {"agree": 4, "disagree": 0}, "on_each_pair's_order": {"agree": 6, "disagree": 0}}, "DD-r²SCAN against HSE06": {"on_each_member's_sign": {"agree": 4, "disagree": 0}, "on_each_pair's_order": {"agree": 6, "disagree": 0}, "mean_difference": 0.045, "mean_absolute_difference_as_percent_of_the_mean_size": 4.1, "mean_absolute_difference_in_changes_between_members_as_percent_of_their_mean_size": 1.9}, "HISS against HSE06": {"on_each_member's_sign": {"agree": 4, "disagree": 0}, "on_each_pair's_order": {"agree": 6, "disagree": 0}, "mean_difference": 0.165, "mean_absolute_difference_as_percent_of_the_mean_size": 15.6, "mean_absolute_difference_in_changes_between_members_as_percent_of_their_mean_size": 18.0}, "r²SCAN against HSE06": {"on_each_member's_sign": {"agree": 4, "disagree": 0}, "on_each_pair's_order": {"agree": 6, "disagree": 0}, "mean_difference": -0.187, "mean_absolute_difference_as_percent_of_the_mean_size": 17.2, "mean_absolute_difference_in_changes_between_members_as_percent_of_their_mean_size": 14.0}}}, {"quantity": "the mean of the two charges' relaxation energies, in eV", "methods_and_checks": ["DFT, in supercells of 120 to 224 sites, with the screened hybrid HSE06, r²SCAN with 1/ε∞ of exact exchange (DD-r²SCAN), the middle-range hybrid HISS and plain r²SCAN. Each has its own band edges and its own curves, along the line between the two charges' minima. A small v is a vacancy. These missed their lab check: 20 in HSE06, mostly in GaN, were too large by 0.17 eV on average (53% of their mean), as an offset and not a factor, though changes within a host were good to 28%."], "members": [{"member": "(+1/0)", "note": "Its own record has further notes.", "HSE06": 0.11, "DD-r²SCAN": 0.1, "HISS": 0.14, "r²SCAN": 0.08}, {"member": "(0/-1)", "note": "Its own record has further notes.", "HSE06": 0.2, "DD-r²SCAN": 0.19, "HISS": 0.21, "r²SCAN": 0.17}, {"member": "(-1/-2)", "note": "Its own record has further notes.", "HSE06": 0.18, "DD-r²SCAN": 0.17, "HISS": 0.18, "r²SCAN": 0.16}, {"member": "(-2/-3)", "HSE06": 0.17, "DD-r²SCAN": 0.17, "HISS": 0.19, "r²SCAN": 0.15}], "agreement": {"margin": 0.03, "all methods": {"on_each_member's_sign": {"agree": 4, "disagree": 0}, "on_each_pair's_order": {"agree": 3, "disagree": 0, "too_close_to_tell": 3}}, "DD-r²SCAN against HSE06": {"on_each_member's_sign": {"agree": 4, "disagree": 0}, "on_each_pair's_order": {"agree": 3, "disagree": 0, "too_close_to_tell": 3}, "mean_difference": -0.0075, "mean_absolute_difference_as_percent_of_the_mean_size": 4.5, "mean_absolute_difference_in_changes_between_members_as_percent_of_their_mean_size": 10.7}, "HISS against HSE06": {"on_each_member's_sign": {"agree": 4, "disagree": 0}, "on_each_pair's_order": {"agree": 3, "disagree": 0, "too_close_to_tell": 3}, "mean_difference": 0.015, "mean_absolute_difference_as_percent_of_the_mean_size": 9.1, "mean_absolute_difference_in_changes_between_members_as_percent_of_their_mean_size": 35.7}, "r²SCAN against HSE06": {"on_each_member's_sign": {"agree": 4, "disagree": 0}, "on_each_pair's_order": {"agree": 3, "disagree": 0, "too_close_to_tell": 3}, "mean_difference": -0.025, "mean_absolute_difference_as_percent_of_the_mean_size": 15.2, "mean_absolute_difference_in_changes_between_members_as_percent_of_their_mean_size": 14.3}}}, {"quantity": "the classical barrier to capturing an electron, in eV, where the level is in the gap and the curves give one under 2.5", "methods_and_checks": ["DFT, in supercells of 120 to 224 sites, with the screened hybrid HSE06, r²SCAN with 1/ε∞ of exact exchange (DD-r²SCAN), the middle-range hybrid HISS and plain r²SCAN. Each has its own band edges and its own curves, along the line between the two charges' minima. A small v is a vacancy. These missed their lab check: half of 16 in HSE06 were 0.12 to 2.3 eV where the measured activation energy is under 0.09, so a high one doesn't show that the real capture is slow."], "members": [{"member": "(+1/0)", "note": "Its own record has further notes. HSE06's is over 2.5."}, {"member": "(0/-1)", "note": "Its own record has further notes. HSE06's is over 2.5. r²SCAN's rests on an extended curve."}, {"member": "(-1/-2)", "note": "Its own record has further notes. HSE06's, DD-r²SCAN's, HISS's and r²SCAN's rest on an extended curve."}, {"member": "(-2/-3)", "HSE06": 0.01, "DD-r²SCAN": 0.05, "HISS": 0.0, "r²SCAN": 0.0}]}, {"quantity": "the classical barrier to capturing a hole, in eV, where the level is in the gap and the curves give one under 2.5", "methods_and_checks": ["DFT, in supercells of 120 to 224 sites, with the screened hybrid HSE06, r²SCAN with 1/ε∞ of exact exchange (DD-r²SCAN), the middle-range hybrid HISS and plain r²SCAN. Each has its own band edges and its own curves, along the line between the two charges' minima. A small v is a vacancy. These missed their lab check: half of 16 in HSE06 were 0.12 to 2.3 eV where the measured activation energy is under 0.09, so a high one doesn't show that the real capture is slow."], "members": [{"member": "(+1/0)", "note": "Its own record has further notes. HSE06's, DD-r²SCAN's, HISS's and r²SCAN's rest on an extended curve.", "HSE06": 0.01, "DD-r²SCAN": 0.04, "HISS": 0.0, "r²SCAN": 0.0}, {"member": "(0/-1)", "note": "Its own record has further notes. HSE06's, DD-r²SCAN's, HISS's and r²SCAN's rest on an extended curve."}, {"member": "(-1/-2)", "note": "Its own record has further notes. HSE06's, DD-r²SCAN's and r²SCAN's rest on an extended curve."}, {"member": "(-2/-3)", "note": "HSE06's is over 2.5."}]}]}